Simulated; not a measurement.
{"formula": "La4Co7Ge6", "space_group": "Im-3m", "property": "magnetic ground state among collinear orders", "method": {"name": "r²SCAN", "program": "dft", "known_error": "On metals of V to Ni other than oxides and halides in our tests, it told rightly whether a magnet has a net moment or is an antiferromagnet in 82 of 96, made strong magnets' net moments 14% too large on average, and gave moments to 13 of 22 that have no magnetic order. Its competing phases and elements may have used any of our builds. Put on one zero, their energies agreed within 0.13 meV per atom in nine of ten, but about one magnetic run in fifty ended in another state."}, "notes": ["The moments are spins alone, and a site's is that within a sphere whose radius is about 0.4 of its atom's shortest bond.", "A label such as Co1 counts that element's sites, in the structure's order.", "The polarisation is averaged over about 0.1 eV.", "Moments that are too large can reverse the polarisation's sign, as they do in iron.", "r²SCAN puts the magnetic metals Cr, Fe and Co too low in energy beside many of their compounds, so one that has been made can seem unstable, most of all where that element is among its competing phases.", "In our tests r²SCAN made most magnetic metals' net moments too large, a few by over half. A weak moment can be several times too large, and even a large one may not be real."], "caution": "Some of these results are doubtful; see the notes after them.", "structure": {"cell": {"a": 8.495}, "sites": [["La", "8c", 0.25, 0.25, 0.25], ["Co", "2a", 0, 0, 0], ["Co", "12d", 0.25, 0, 0.5], ["Ge", "12e", 0.3445, 0, 0]], "relaxed_in": "r²SCAN", "starting_structure": "a guess, made by putting other elements into a known structure and scaling its cell"}, "values": {"magnetic_order": "ferrimagnetic", "kind_of_order_is_decided_in_this_method": false, "net_moment_μB_per_formula_unit": 0.97, "magnetisation_T": 0.037, "site_moments_μB": {"La": [0.03, -0.03, -0.09], "Co1": [1.93, -1.93], "Co2": [1.11, 0.94, -1.29], "Ge": [0.05, -0.01, -0.04]}, "spin_polarisation_at_fermi_level_percent": 3, "list_of_orders": [{"order": "the ground state's order (spins opposed in 1/3 of the Co2–Co2 pairs at 2.98 Å, 2/3 of the Co1–Co2 pairs at 4.72 Å and half of the Co1–Co1 pairs at 7.31 Å)", "energy_meV_per_magnetic_atom": -14.5}, {"order": "parallel spins (0.2 to 1.9 μB on Co)", "energy_meV_per_magnetic_atom": 0}, {"order": "spins opposed in all of the Co1–Co1 pairs at 7.31 Å (1.9 μB on only 1/7 of the Co)", "energy_meV_per_magnetic_atom": 1.8}]}, "ground_state": {"method": "r²SCAN", "program": "dft", "energy_above_hull_meV_per_atom": 192}, "notes_on_the_results": {"notes": ["By their coarse meshes of k-points, the list's energies can be several meV off.", "The magnetic order is undecided, since most of the net moment is that of Co spins, alone or in chains or layers, on which the other spins' couplings largely cancel, and no order was obtained that differs only in that these alternate. The values are for the one that ends lowest. Spins are opposed in 1/3 of the Co2–Co2 pairs at 3.00 Å and in 1/3 at 4.25 Å.", "This is the lowest state found from five collinear starts. The list's distances and energies, per Co, are from rougher runs with fewer k-points, on the structure relaxed from parallel spins. With the two compared states relaxed and with the full k-points, this state lies 26 meV per Co below parallel spins. The list leaves out the state without moments, which lies at +108.", "In its magnetic order, a distortion strains the crystal by up to 0.8% and shifts atoms by up to 0.02 Å, which is averaged out in the structure that is given."]}}